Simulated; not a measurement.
{"series": "Loss of OCH2CF3 from MCl2(OCH2CF3) as a radical, in the gas", "what_changes": "the central atom, M", "about": "These values are gathered from the members' own records, and the series may have further members that aren't given here. A pair of members is compared in the methods that have both. The methods disagree on it if two put it in opposite orders, each by more than any stated margin, and it's otherwise too close to tell if one is within that margin. Signs are counted likewise. A percentage is null where the mean size is within the margin. Agreement between methods doesn't show that they're right.", "quantities": [{"quantity": "the reaction's enthalpy at 298 K, in kJ/mol", "methods_and_checks": ["Single points, in Gaussian bases, on PBE0-D3(BJ) structures, with shared vibrational and spin–orbit terms. CCSD(T) is in a triple-zeta basis, with MP2's correction to quadruple zeta. A member may never have been made. The check that follows covers only the members that are marked as within it. On 36 measured main-group bond enthalpies (nearly all to H, halogens or alkyls, and none of them to Ga or In), ωB97M-V is off by a mean of 10 kJ/mol (3.1%), and passes the marks that were set beforehand."], "members": [{"member": "AlCl2(OCH2CF3)", "ωB97M-V": 493.2, "PBE0-D3(BJ)": 458.7, "r²SCAN-D4": 463.2, "ωB97M(2)": 490.3, "CCSD(T)": 497.7}, {"member": "GaCl2(OCH2CF3)", "ωB97M-V": 362.4, "PBE0-D3(BJ)": 345.0, "r²SCAN-D4": 343.9, "ωB97M(2)": 375.9, "CCSD(T)": 382.5}, {"member": "InCl2(OCH2CF3)", "ωB97M-V": 304.7, "PBE0-D3(BJ)": 280.8, "r²SCAN-D4": 282.5, "ωB97M(2)": 312.6, "CCSD(T)": 312.8}], "agreement": {"margin": 4.0, "all methods": {"on_each_member's_sign": {"agree": 3, "disagree": 0}, "on_each_pair's_order": {"agree": 3, "disagree": 0}}, "PBE0-D3(BJ) against ωB97M-V": {"on_each_member's_sign": {"agree": 3, "disagree": 0}, "on_each_pair's_order": {"agree": 3, "disagree": 0}, "mean_difference": -25.3, "mean_absolute_difference_as_percent_of_the_mean_size": 6.5, "mean_absolute_difference_in_changes_between_members_as_percent_of_their_mean_size": 9.1}, "r²SCAN-D4 against ωB97M-V": {"on_each_member's_sign": {"agree": 3, "disagree": 0}, "on_each_pair's_order": {"agree": 3, "disagree": 0}, "mean_difference": -23.6, "mean_absolute_difference_as_percent_of_the_mean_size": 6.1, "mean_absolute_difference_in_changes_between_members_as_percent_of_their_mean_size": 6.1}, "ωB97M(2) against ωB97M-V": {"on_each_member's_sign": {"agree": 3, "disagree": 0}, "on_each_pair's_order": {"agree": 3, "disagree": 0}, "mean_difference": 6.17, "mean_absolute_difference_as_percent_of_the_mean_size": 2.1, "mean_absolute_difference_in_changes_between_members_as_percent_of_their_mean_size": 8.7}, "CCSD(T) against ωB97M-V": {"on_each_member's_sign": {"agree": 3, "disagree": 0}, "on_each_pair's_order": {"agree": 3, "disagree": 0}, "mean_difference": 10.9, "mean_absolute_difference_as_percent_of_the_mean_size": 2.8, "mean_absolute_difference_in_changes_between_members_as_percent_of_their_mean_size": 8.3}}}, {"quantity": "the length of the bond that breaks, in Å", "methods_and_checks": ["Relaxed in PBE0-D3(BJ), in the DFT code. On 33 measured gas-phase bond lengths, PBE0-D3(BJ) is off by a mean of 0.009 Å (0.5%), and passes the marks that were set beforehand."], "members": [{"member": "AlCl2(OCH2CF3)", "PBE0-D3(BJ)": 1.719}, {"member": "GaCl2(OCH2CF3)", "PBE0-D3(BJ)": 1.77}, {"member": "InCl2(OCH2CF3)", "PBE0-D3(BJ)": 1.993}]}]}